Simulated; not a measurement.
{"formula": "LaIrAs", "space_group": "P6_3/mmc", "property": "orbital make-up of the electronic states", "method": {"name": "r²SCAN, with Löwdin's projections of the states", "program": "our DFT code", "known_error": "In our tests on 61 crystals, our DFT code and VASP agreed within 0.05 eV on a centre and 1 point on a share nine times in ten, but another choice of orbitals often changes a share by 10 to 60% of itself, and typically moves a centre by 0.1 eV, or by 0.3 for an early metal's d and 0.7 for a metal's p."}, "notes": ["Our DFT code projects the states on free atoms' orbitals, made orthogonal by Löwdin's method, and our own script averages over energy, so counts and shares are approximate.", "A shell's centre is the mean energy of the middle 80% of its filled states, over all its element's atoms, and its marks are the means around their 10% and 90% points. Its count includes its share of the bonds, so a formally empty shell has one too.", "Energies are from the Fermi level, and states are counted down to −12 eV, or −17 for La 5d, As 4s and As 4p. A shell may have gaps between its marks, so its centre is a mean and needn't be a level. Weight in a distant band can pull a mark far out, and the centre too.", "Densities of states are of both spins, and are converged to about 5%, except beside narrow peaks and in dips. Those at the Fermi level are averaged over about 0.1 eV, so beside a steep edge they take in its tail.", "The rest of the states lies in shells that aren't named, such as most elements' outer s, or in no orbital, as between the atoms. Most metals' empty p shells aren't projected on, so their neighbours' counts and shares take in part of that weight.", "The d shell of La is wide enough to take in part of the neighbours' states, so its weight in the filled states and at the Fermi level can be too high.", "The f shell of La is empty in the free atom, so its count is mixed in from other states, and its weight in the filled states and at the Fermi level depends much on the projection.", "These states are calculated without spin–orbit coupling, which would split Ir 5d."], "caution": "The crystal's structure or ground state is in some doubt; see the notes after the results.", "values": {"filled_shells": {"La 5d": {"electrons_per_atom": 2.0, "centre_eV": -2.72, "lower_mark_eV": null, "upper_mark_eV": -0.4}, "La 4f": {"electrons_per_atom": 0.2, "centre_eV": -1.69, "lower_mark_eV": -4.6, "upper_mark_eV": -0.2}, "Ir 5d": {"electrons_per_atom": 8.1, "centre_eV": -2.47, "lower_mark_eV": -4.7, "upper_mark_eV": -0.7}, "As 4s": {"electrons_per_atom": 1.5, "centre_eV": -11.57, "lower_mark_eV": -11.9, "upper_mark_eV": -8.2}, "As 4p": {"electrons_per_atom": 3.6, "centre_eV": -3.78, "lower_mark_eV": -5.6, "upper_mark_eV": -0.6}}, "states_at_the_fermi_level_per_eV_per_atom": 0.98, "mean_states_per_eV_per_atom_in_ranges_from_the_fermi_level": {"−1.5 to 0 eV": 0.75, "−0.3 to 0 eV": 1.06, "0 to 0.3 eV": 0.59, "0 to 1.5 eV": 0.51}, "shares_at_the_fermi_level_percent": {"Ir 5d": 45, "As 4p": 26, "La 5d": 18, "La 4f": 4, "As 4s": 1, "the rest": 6}, "states_at_the_fermi_level_per_eV_per_atom_of_its_element": {"La 5d": 0.53, "La 4f": 0.13, "Ir 5d": 1.32, "As 4s": 0.026, "As 4p": 0.77}}, "structure": {"cell": {"a": 4.258, "c": 8.483}, "sites": [["La", "2a", 0, 0, 0], ["Ir", "2c", "1/3", "2/3", 0.25], ["As", "2d", "1/3", "2/3", 0.75]], "relaxed_in": "r²SCAN", "starting_structure": "a calculated one from the Alexandria database"}, "ground_state": {"method": "r²SCAN", "program": "our DFT code", "energy_above_hull_meV_per_atom": 92, "magnetic_order": "none"}, "notes_on_the_results": {"notes": ["Part of La 5d lies far down, among the s bands, which pull its lower mark down to −8.1 eV, so that isn't given as a value.", "Within 1.5 eV of the Fermi level the density of states, per eV and atom and averaged over about 0.1 eV, is highest (1.20) at −0.10 eV. It stays above half of that from −0.38 to +0.13 eV. Within 1.5 eV of the Fermi level it is lowest (0.35) at +0.40 eV.", "The remaining notes are on the crystal's structure and ground state.", "Another structure of this formula, one from the Materials Project in space group I4_1md, lies 36 meV per atom below the crystal."]}, "run_times": {"this_property": ["Our DFT code, r²SCAN single point with density of states (6 atoms, 500 k-points, 2,592-point k-mesh for the density of states): 53 s on 4 vCPUs (Intel Xeon)."]}}